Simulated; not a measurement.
{"formula": "DyAl3Cl12", "space_group": "P3_112", "property": "point defect", "of": {"defect": "Ni on Dy's site"}, "method": {"name": "r²SCAN+rVV10 supercell at one k-point, searched from several starting structures in PBEsol, corrected for its size, and set against HSE06's band edges", "program": "VASP 6.6.1, with our DFT code for the band edges and the permittivity, and pydefect 0.10.1 for the correction", "known_error": "Twenty-nine levels of Ti to Cu, nearly all in tetrahedral semiconductors, were 0.2 eV from measured ones on average, but both in gaps of over 3.5 eV were 0.8 too high; formation energies were 0.5 eV off for Schottky and Frenkel pairs, nearly all in halides, and a like calculation of neutral oxygen vacancies was 0.8 eV off."}, "notes": ["Only the nearest neighbours are listed, so longer bonds may be left out.", "The remaining notes are on the crystal's structure and ground state.", "Dy is calculated as trivalent, with its 4f electrons held in the core, so their moment and levels are left out. Its PAW file is pslibrary's, regenerated with an added f projector that was set by agreement with VASP.", "The gap in r²SCAN+rVV10 is usually too narrow, but the 4f levels that are left out, above all Pr's and Tb's, can really lie inside a wide gap, and make the real one narrower still."], "caution": "Some of these results are doubtful; see the notes after them.", "values": {"stable_charges": null, "transition_levels": null, "formation_energy_with_fermi_level_at_valence_band_top_eV": null, "formation_energy_with_fermi_level_in_mid_gap_eV": null}, "structure": {"cell": {"a": 10.331, "c": 15.305}, "sites": [["Dy", "3a", 0.1689, 0.8311, "1/3"], ["Al", "3b", 0.9286, 0.0714, "5/6"], ["Al", "6c", 0.0305, 0.4434, 0.2653], ["Cl", "6c", 0.0092, 0.1754, 0.5147], ["Cl", "6c", 0.0208, 0.4775, 0.6087], ["Cl", "6c", 0.1589, 0.3401, 0.2846], ["Cl", "6c", 0.1616, 0.5028, 0.8041], ["Cl", "6c", 0.2796, 0.1297, 0.3849], ["Cl", "6c", 0.5007, 0.1808, 0.8753]], "relaxed_in": "r²SCAN+rVV10", "starting_structure": "a measured one from the Crystallography Open Database"}, "ground_state": {"method": "r²SCAN+rVV10", "program": "our DFT code", "energy_above_hull_meV_per_atom": 39, "magnetic_order_without_4f_moments": "none"}, "notes_on_the_results": {"notes": ["Charges from +3 to −3 were calculated, in a supercell of 48 atoms whose images lie 10.3 Å apart. There, at one mean-value k-point, away from Γ, VASP relaxed 33 defect structures with PBEsol, and then, with r²SCAN+rVV10, the best at each charge that the defect held. A relaxation stops, often at its first step in the second functional, once it is predicted to gain under 4 meV more in the first or 8 meV in the second, and that gain is counted. One that runs out of steps may have up to 50 meV left. The size correction (after Kumagai and Oba) uses a static permittivity taken as 3.9. In our DFT code's perturbation theory with r²SCAN a polar vibration is too near zero in frequency to fix the permittivity, and that vibration is taken as real and very soft.", "The band edges are HSE06's, by our DFT code, 5.7 eV apart. Aligned by the mean electrostatic potential, HSE06's valence-band top lies 0.61 eV below r²SCAN+rVV10's, and its conduction-band bottom 0.33 eV above r²SCAN+rVV10's, whose gap is 4.76 eV with the supercell's settings. The 4f electrons of Dy are held in the core, so any band edge, level or trapping that they would bring is left out. Unless it is said below, a deep level stays put while those edges move, so its depth changes by that edge's shift.", "The defect's levels aren't settled, since at a charge of +3, +2 and −3 the whole cell rearranged. Started from the same rearrangement, the perfect supercell gains nothing that matters in PBEsol, so the rearrangement is the defect's own, and reaches too far for this cell.", "The study goes on without counting those runs of the defect, so none of the numbers below is settled. That leaves no calculated state at a charge of +3, +2 and −3, though one there may be stable. It may lie far lower, so any formation energy below may be far too high, and any charge beyond those that were calculated is a guess. As the Fermi level rises through the gap, the defect's charge goes from 0 to −1, then −2. (0/−1) lies 0.49 eV above the valence-band top and 5.22 eV below the conduction-band bottom. (−1/−2) lies 4.48 eV above the valence-band top and 1.22 eV below the conduction-band bottom.", "At a charge of −1, with two unpaired electrons and 83% of the atoms' spin on one Ni, it has 5 Cl at 2.33 to 2.40 Å, where Dy had 8 Cl at 2.72 to 2.86 Å (of which 3 Cl are now 3.66 to 4.29 Å away), and lies 0.8 Å off the site, and 2 Cl atoms have moved 1.2 to 1.4 Å off their sites. At a charge of −2, with one unpaired electron and 90% of the atoms' spin on one Ni, it has 4 Cl at 2.32 to 2.39 Å, where Dy had 8 Cl at 2.72 to 2.86 Å (of which 4 Cl are now 3.93 to 4.10 Å away), and lies 1.4 Å off the site. At a charge of 0, with one unpaired electron and 43% of the atoms' spin on one Ni, it has 4 Cl at 2.18 to 2.21 Å, where Dy had 8 Cl at 2.72 to 2.86 Å (of which 4 Cl are now 3.90 to 4.02 Å away), and lies 1.4 Å off the site.", "Formation energy, not settled: 0.82 eV with the Fermi level in mid-gap (3.18 eV at the valence-band top and −3.26 eV at the conduction-band bottom), under the conditions of growth that favour the defect most, with chemical potentials, counted from the elements at 0 K, of −0.99 eV for Ni and −7.27 eV for Dy, in equilibrium with Cl₂ gas at 1000 K and 1 bar, solid DyCl₃ from the Materials Project and solid NiCl₂ from the Materials Project. Where the energy is below zero, the defect would form until it had moved the Fermi level. The competing phases have Dy only as trivalent, so a real phase with another valence could raise the defect's least cost. These energies put the crystal 39 meV per atom above its competing phases of other formulas, so it is taken as level with them, which narrows the chemical potentials' range or fixes them.", "At a charge of −2 the defect can capture a hole from the valence-band top, which frees 4.48 eV. Its luminescence isn't settled, since its levels aren't, so these numbers are only for information. The atoms then move, by 17.7 amu^½ Å in mass-weighted distance, and give 1.18 eV to phonons, so the emission peaks at 3.30 eV. Of that relaxation, 0.25 eV is the correction for the cell's size, mostly for the ions' polarisation beyond it. The motion and its forces are only those within the cell. By the forces that set off that motion, the phonons' mean energy is 22 meV, and so the Huang–Rhys factor is 55. That makes the band 0.38 eV wide at half its height in the cold, and 0.60 eV at 300 K. The two states' parabolas cross 2.3 eV up, which is the classical barrier to capture without light. Any error in HSE06's gap passes into these energies.", "At a charge of +3, +2, +1, −1, −2 and −3 at least one starting structure didn't settle, or rearranged the whole cell, and is left out. Where Ni has a partly filled d or f shell, its levels are less sure, since r²SCAN misplaces such a shell.", "These further numbers aren't settled. States at a charge of +3 and −3 aren't counted, since the whole cell rearranged. If they are counted, then by r²SCAN+rVV10's own states, at +3, +1, 0, −1, −2 and −3, (+3/−1) lies 0.59 eV above the valence-band top, and the uncounted state at a charge of −3 misses being stable by 0.56 eV.", "The remaining notes are on the crystal's structure and ground state.", "Its volume ends 5% smaller than in the measured structure from which it began. The calculation leaves out thermal and zero-point expansion."]}, "run_times": {"this_property": ["Our DFT code, r²SCAN single point (48 atoms, 12 k-points): 48 s on 4 vCPUs (AMD EPYC).", "Our DFT code, r²SCAN single point (48 atoms, 48 k-points): 26 s on 16 vCPUs (AMD EPYC).", "Our DFT code, r²SCAN single point with band energies, 3 runs (48 atoms): from 18 s (12 k-points, bands at 3 k-points) to 33 s (12 k-points, bands at 18 k-points) on 16 vCPUs (AMD EPYC), summing to 70 s.", "Our DFT code, HSE06 single point (48 atoms, 3 k-points): 2.0 min on 32 vCPUs (AMD EPYC).", "Our DFT code, r²SCAN DFPT Γ-point phonons, permittivity and Born charges with their ground state (48 atoms, 12 k-points): 90 min on 16 vCPUs (AMD EPYC).", "pydefect, finite-size charge corrections, 31 runs: 2 to 3 s each on 4 vCPUs (AMD EPYC), summing to 68 s.", "Its runs, timed or not, include those on the perfect crystal, and any on an element, but not those behind its hull of competing phases."]}}